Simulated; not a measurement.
{"formula": "FeF2", "space_group": "P4_2/mnm", "property": "the elastic constants, and the bulk, shear and Young's moduli, in a hybrid", "method": {"name": "small strains in a hybrid, starting from the crystal as relaxed in HSEsol", "program": "dft", "run_in": "HSEsol", "as_run": ["The DFT code strained the relaxed crystal in HSEsol. Its stresses aren't corrected for its coarse k-mesh, since r²SCAN may not hold this insulator's state."], "in_general": "The crystal is strained slightly along each independent direction, in the hybrid that relaxed it and its own magnetic order. Each cell's atoms are relaxed on a coarse k-mesh, and r²SCAN's change of stress on a fine one corrects for that, except in a magnetic or correlated insulator, or where a strain nearly closes r²SCAN's gap. The moduli are Hill's means at 0 K. The DFT code relaxes the crystal and each strained cell's atoms, and gives the stresses. Our own scripts combine them and fit the constants."}, "caution": "Some of these results are doubtful; see the notes after them.", "values": {"bulk_modulus_in_GPa": 114, "shear_modulus_in_GPa": 36, "Young's_modulus_in_GPa": 99}, "structure": {"cell": {"a": 4.66, "c": 3.274}, "sites": [["Fe", "2a", 0, 0, 0], ["F", "4f", 0.3003, 0.3003, 0]], "relaxed_in": "HSEsol", "starting_structure": "a measured one from the Crystallography Open Database"}, "notes_on_the_results": {"notes": ["The DFT code strained the relaxed crystal in HSEsol. Its stresses aren't corrected for its coarse k-mesh, since r²SCAN may not hold this insulator's state.", "Elastic constants in GPa (atoms relaxed under strains of about 1%, x along a and y in the plane of a and b): C₁₁ = 131, C₁₂ = 101, C₁₃ = 96.7, C₃₃ = 187, C₄₄ = 36.3, C₆₆ = 85.2.", "A polycrystal, by Hill's mean: bulk modulus 114 GPa, shear modulus 36.3 GPa, Young's modulus 98.6 GPa, Poisson's ratio 0.36. The crystal is so anisotropic that the mean is only a rough guide, since Reuss's and Voigt's bounds put the shear modulus between 30.8 and 41.9 GPa."]}, "run_times": {"this_calculation": ["HSEsol relaxation in a fixed cell for the elastic constants, 5 runs (6 atoms, 64 k-points, spin-polarised): from 44 s (3 steps) to 3.1 min (4 steps) on 16 vCPUs, summing to 7.9 min."]}}